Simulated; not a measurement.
{"formula": "NaLuS2", "space_group": "R-3m", "property": "an insulator's quasiparticle gap, as photoemission measures it", "method": {"name": "G₀W₀, starting from the crystal as relaxed in r²SCAN", "program": "dft", "settings": {"start": "r²SCAN"}, "as_run": ["G₀W₀ from r²SCAN, by the DFT code, on the structure that r²SCAN relaxed in the DFT code, with the screening's full dependence on frequency and without spin–orbit coupling or phonons."], "by_quantity": ["band gap, least direct gap: G₀W₀ from r²SCAN"], "in_general": "One step of many-body perturbation theory corrects a starting functional's band edges for screened exchange and correlation. Excitons, phonons and spin–orbit coupling, which usually lower absorption edges, are left out. Started from r²SCAN it averaged 0.1 eV above 24 simple solids' measured gaps, and started from HSE06 0.3, scattering by 0.2. From r²SCAN, shallow filled d levels left gaps too narrow, by 1.4 eV in CuCl and 0.5 in ZnO, probably partly because our basis is incomplete. The DFT code calculates the quasiparticle levels. Our own scripts extrapolate them in plane waves and k-points, interpolate the corrections onto the crystal's denser bands, and for heavy atoms may estimate spin–orbit coupling from its effect in r²SCAN."}, "notes": ["G₀W₀ from r²SCAN, by the DFT code, on the structure that r²SCAN relaxed in the DFT code, with the screening's full dependence on frequency and without spin–orbit coupling or phonons."], "structure": {"cell": {"a": 3.886, "c": 19.825}, "sites": [["Na", "3a", 0, 0, 0], ["Lu", "3b", 0, 0, 0.5], ["S", "6c", 0, 0, 0.2414]], "relaxed_in": "r²SCAN", "starting_structure": "a measured one from the Crystallography Open Database"}, "values": {"band_gap_by_G₀W₀_from_r²SCAN_in_eV": 4.01, "least_direct_gap_by_G₀W₀_from_r²SCAN_in_eV": 5.07, "excess_of_the_least_direct_gap_over_the_band_gap_by_G₀W₀_from_r²SCAN_in_eV": 1.05}, "notes_on_the_results": {"notes": ["Band gap by G₀W₀: 4.01 eV, indirect, from Γ to the zone-boundary point k = (0, 0.5, 1). The least direct gap is 5.07 eV, at the zone-boundary point k = (0, 0.5, 1). Here k is in the reciprocal axes of the conventional cell.", "In r²SCAN, G₀W₀'s two edge states lie 2.68 eV apart. With bare exact exchange in place of r²SCAN's exchange and correlation they would lie 9.7 eV apart, so screening takes back 5.7 eV. The quasiparticles' weights Z are 0.78 at the top and 0.81 at the bottom.", "Convergence: 128 k-points, with the screening and the empty bands cut off at 100 eV, give an unconverged 3.87 eV. Extrapolating the mesh, from 32 and 128 points, changes that by +0.01 eV. Extrapolating the basis, by runs with harder PAW files and cutoffs of up to 400 eV on a coarser mesh, and by a remainder that is fitted to higher cutoffs in small cells, changes it by +0.14 eV. The numerical error is about ±0.06 eV, mostly from the basis.", "Spin–orbit coupling narrows r²SCAN's gap by 0.05 eV."], "on_the_method": {"caveats": ["The numerical error is about ±0.06 eV, mostly from the basis."], "uncertainty_of_the_calculation": {"band gap": "0.06 eV"}}}, "run_times": {"this_calculation": ["G₀W₀@r²SCAN quasiparticle energies with their ground state, 6 runs (4 atoms): from 3 s (4 k-points, 219 bands, 100 eV screening cutoff) to 17 s (4 k-points, 1,593 bands, 400 eV screening cutoff) on 4 vCPUs (AMD EPYC), summing to 53 s.", "r²SCAN single point with band energies (4 atoms, 108 k-points, bands at 16 k-points): 3 s on 4 vCPUs (AMD EPYC).", "r²SCAN+SOC single point with band energies (4 atoms, 108 k-points, with a search for the band edges over many further k-points): 5 s on 16 vCPUs (AMD EPYC).", "Together these used 5.1 vCPU-minutes."]}}